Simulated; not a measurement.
{"formula": "Tl4La3YS8", "space_group": "R-3m", "property": "orbital make-up of the electronic states", "method": {"name": "r²SCAN+rVV10, with Löwdin's projections of the states", "program": "our DFT code", "known_error": "In our tests on 61 crystals, our DFT code and VASP agreed within 0.05 eV on a centre and 1 point on a share nine times in ten, but another choice of orbitals often changes a share by 10 to 60% of itself, and typically moves a centre by 0.1 eV, or by 0.3 for an early metal's d and 0.7 for a metal's p."}, "notes": ["Our DFT code projects the states on free atoms' orbitals, made orthogonal by Löwdin's method, and our own script averages over energy, so counts and shares are approximate.", "A shell's centre is the mean energy of the middle 80% of its filled states, over all its element's atoms, and its marks are the means around their 10% and 90% points. Its count includes its share of the bonds, so a formally empty shell has one too.", "Energies are from the valence-band top, and states are counted down to −12 eV, or −17 for Tl 6s, Tl 6p, La 5d, Y 4d and S 3p. A shell may have gaps between its marks, so its centre is a mean and needn't be a level. Weight in a distant band can pull a mark far out, and the centre too.", "The shares of the highest filled and the lowest empty state are means over any states that are degenerate with them. Those within 0.3 eV can differ, since a flatter band nearby can outweigh that state.", "The rest of the states lies in shells that aren't named, such as most elements' outer s, or in no orbital, as between the atoms. Most metals' empty p shells aren't projected on, so their neighbours' counts and shares take in part of that weight.", "The d shells of La and Y are wide enough to take in part of the neighbours' states, so their weight in the filled states can be too high.", "The f shell of La is empty in the free atom, so its count is mixed in from other states, and its weight in the filled states depends much on the projection.", "r²SCAN puts the empty f levels of La too low, so their share of the lowest empty states can be too high.", "These states are calculated without spin–orbit coupling, which would split Tl 6p.", "The remaining notes are on the crystal's structure and ground state.", "The gap in r²SCAN+rVV10 is typically 20 to 30% too narrow, by our tests."], "values": {"filled_shells": {"Tl 6s": {"electrons_per_atom": 1.9, "centre_eV": -4.31, "lower_mark_eV": -5.7, "upper_mark_eV": -1.0}, "Tl 6p": {"electrons_per_atom": 0.9, "centre_eV": null, "lower_mark_eV": null, "upper_mark_eV": -1.8}, "La 5d": {"electrons_per_atom": 1.7, "centre_eV": null, "lower_mark_eV": null, "upper_mark_eV": -1.4}, "La 4f": {"electrons_per_atom": 0.2, "centre_eV": -1.67, "lower_mark_eV": -4.7, "upper_mark_eV": -0.8}, "Y 4d": {"electrons_per_atom": 1.7, "centre_eV": null, "lower_mark_eV": null, "upper_mark_eV": -1.4}, "S 3p": {"electrons_per_atom": 4.7, "centre_eV": -2.18, "lower_mark_eV": -3.8, "upper_mark_eV": -1.2}}, "shares_within_0.3_eV_of_the_valence_band_top_percent": {"S 3p": 69, "Tl 6s": 20, "La 4f": 6, "La 5d": 1, "Tl 6p": 1, "the rest": 3}, "shares_within_0.3_eV_of_the_conduction_band_bottom_percent": {"La 5d": 36, "Tl 6p": 20, "Y 4d": 13, "S 3p": 12, "La 4f": 8, "Tl 6s": 1, "the rest": 10}, "shares_of_the_highest_filled_state_percent": {"S 3p": 70, "Tl 6s": 21, "La 4f": 7, "the rest": 2}, "shares_of_the_lowest_empty_state_percent": {"La 5d": 55, "Y 4d": 23, "S 3p": 11, "the rest": 10}}, "structure": {"cell": {"a": 8.378, "c": 22.166}, "sites": [["Tl", "3a", 0, 0, 0], ["Tl", "9e", 0.5, 0, 0], ["La", "9d", 0.5, 0, 0.5], ["Y", "3b", 0, 0, 0.5], ["S", "6c", 0, 0, 0.2366], ["S", "18h", 0.1608, 0.8392, 0.5683]], "relaxed_in": "r²SCAN+rVV10", "starting_structure": "a calculated one from the Alexandria database"}, "ground_state": {"method": "r²SCAN+rVV10", "program": "our DFT code", "energy_above_hull_meV_per_atom": 17, "magnetic_order": "none"}, "notes_on_the_results": {"notes": ["Part of Tl 6p lies far down, among the s bands, which pull its lower mark down to −12.1 eV, and can pull its centre too, which comes out at −4.34 eV, so neither is given as a value.", "Part of La 5d lies far down, among the s bands, which pull its lower mark down to −11.9 eV, and can pull its centre too, which comes out at −3.63 eV, so neither is given as a value.", "Part of Y 4d lies far down, among the s bands, which pull its lower mark down to −11.8 eV, and can pull its centre too, which comes out at −3.47 eV, so neither is given as a value."]}, "run_times": {"this_property": ["Our DFT code, r²SCAN+rVV10 single point with density of states (16 atoms, 4×4×4 k-mesh, 8×8×8 k-mesh for the density of states): 36 s on 16 vCPUs (Intel Xeon)."]}}